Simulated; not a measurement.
{"material": "amorphous SiO₂/largely crystalline HfO₂ with an oxide layer of 50% Lu and 50% Mo", "family": "dipole layers between amorphous silica and largely crystalline hafnia", "design": {"dopant": "Lu", "codopant": "Mo", "share": 50}, "added_cations_1e14_per_cm2": {"Lu": 3.63, "Mo": 3.63}, "method": "Learned potentials made this structure. NEP89 quenched the two films, and PET-MAD relaxed them, and then, with every mass set to 25 u, melted the middle of the stack at 5000 K, held it at 3200 K for 4.5 ps, cooled it to 1400 K in 9 ps and then to 100 K, and relaxed it. r²SCAN at 500 eV (PAW, Γ point, dipole correction) then relaxed it for up to 12 steps, towards 0.12 eV/Å. Atoms tagged 0 stayed where the potentials put them, and those tagged 2 moved as one body. The undoped stacks' and crystalline oxides' values were calculated beforehand in the DFT code, with the same PAW files. A threshold shift is the vacuum step of a blank, which is the same stack with a layer of HfO₂, less this stack's.", "check_against_measurements": "This method missed its check: for six elements, differences between mean shifts were 0.32 V off, where 0.25 was allowed and predicting no change gives 0.44. That supports a large change's direction, and not its size. The other quantities are unchecked. No measured shift was compared for Lu. No measured shift was compared for Mo.", "limits": "There is no silicon channel, gate metal or fixed charge, and the layer was put at the interface by hand. The potentials have no explicit long-range electrostatics. PET-MAD's energies favour large dipoles more than r²SCAN's do, so it probably exaggerates differences between layers. The slab's free faces can set its gap. The melt's height is fixed by an assumed volume for each oxide, which the added thickness mostly repeats.", "note": "This is one small glass. Its step scatters from glass to glass by 0.6 to 1.2 V, depending on the layer, so only the mean of many is a prediction. A state's shares are as the DFT code divides it among the atoms, and another division would give other shares.", "zero_of_the_shifts": "The blank only adds HfO₂ to HfO₂, which should shift nothing, yet its vacuum step lies 0.26 ± 0.05 V from that of the stack with no layer, for an unknown cause. So the zero of these shifts is unsure by about that much, and those from the blank were mostly more negative than the measured ones. This layer's mean shift is negative from the blank and positive from the stack with no layer, so the calculation doesn't show which way it moves a threshold.", "threshold_shift_of_all_cells_V": {"mean": -0.122, "standard_error": 0.081, "cells": 127, "mean_from_the_stack_with_no_layer": 0.147}, "r2SCAN": {"vacuum_step_hafnia_less_silica_eV": 0.453, "slab_gap_eV": 1.667, "highest_filled_state_shares": {"Si": 0.0, "O": 0.93, "Hf": 0.06, "Lu": 0.0, "Mo": 0.01}, "lowest_empty_state_shares": {"Si": 0.02, "O": 0.41, "Hf": 0.0, "Lu": 0.01, "Mo": 0.56}, "threshold_shift_V": -1.845, "largest_force_left_eV_per_angstrom": 1.536, "dopants": {"Lu": {"effective_coordination_number": 6.17, "oxygen_bond_angstrom": 2.226, "share_of_its_oxygens_on_Si": 0.17, "share_of_its_oxygens_on_Hf": 0.52}, "Mo": {"effective_coordination_number": 3.9, "oxygen_bond_angstrom": 1.778, "share_of_its_oxygens_on_Si": 0.19, "share_of_its_oxygens_on_Hf": 0.19}}, "Si_O_Si_bridges": 44, "oxygens_on_one_Si": 7, "O_O_bonds": 0}, "structure_from_the_learned_potentials": {"cell_angstrom": [10.5, 10.5, 30.0], "elements": "Si O O O O O O O O O Si Si O Si O O O O O Si O O Si Si Si O O Si O O O O O Si Si Si Si O O O Si O Si O O Si O Si O O O O O O O Si Si O O Si O Si Si O O Si O O O O O Si Hf Hf O Hf Hf O O O Hf O Hf O O O O O O O O O O O Hf Hf O O O O O O O O O O O Hf O O O Hf O Hf Hf O Hf O O Hf O Hf Hf O O Hf O O Hf O O Hf Hf O Hf O O O Hf O Hf O O Hf O O Lu O Mo O O O O O O O O Lu O O Mo O Lu O Mo Mo O Lu O O", "tags": "01001000000011111010000110011010001111010101011010101011001001100001111011121212221222222221112211222112122112121211121212221112211121211112122111111111111111111111111111", "positions_angstrom": [[1.001, 0.464, 6.321], [0.795, 9.13, 9.961], [0.733, 9.462, 5.694], [10.414, 1.648, 5.98], [2.858, 7.66, 10.686], [9.079, 9.995, 8.658], [3.467, 5.588, 7.533], [7.79, 6.24, 5.333], [2.524, 7.428, 5.708], [0.857, 7.606, 7.646], [3.625, 1.691, 6.785], [9.263, 5.832, 5.916], [3.855, 1.534, 17.05], [4.373, 8.238, 10.582], [5.969, 1.644, 18.576], [6.188, 4.062, 11.475], [7.201, 6.648, 11.611], [1.061, 4.887, 7.883], [10.33, 0.916, 10.434], [0.24, 6.236, 8.276], [2.949, 3.075, 7.272], [9.174, 3.035, 8.013], [0.988, 7.881, 6.044], [7.456, 5.11, 11.277], [3.35, 2.84, 10.705], [4.939, 6.402, 5.385], [7.831, 2.153, 5.955], [0.844, 1.758, 11.366], [0.467, 6.511, 9.876], [4.55, 7.909, 7.465], [4.868, 1.982, 10.257], [6.599, 3.22, 8.013], [0.977, 0.293, 7.927], [2.572, 4.368, 8.146], [6.373, 2.446, 11.241], [0.062, 10.359, 9.213], [9.882, 3.961, 12.917], [7.43, 9.025, 10.495], [10.41, 6.859, 5.323], [5.225, 8.377, 11.948], [3.802, 6.824, 6.5], [7.622, 2.324, 10.197], [9.294, 2.764, 6.389], [7.993, 4.83, 9.747], [5.089, 1.95, 6.117], [6.907, 8.24, 11.85], [3.122, 4.101, 9.69], [7.906, 3.385, 8.99], [1.409, 1.25, 12.784], [3.947, 0.714, 8.018], [3.869, 0.782, 13.653], [9.305, 6.053, 7.54], [0.126, 3.189, 11.714], [6.349, 5.993, 7.495], [1.75, 7.413, 14.898], [2.768, 1.904, 13.545], [7.565, 9.588, 8.989], [6.233, 4.165, 5.558], [0.68, 7.708, 12.184], [6.339, 5.727, 5.888], [6.504, 0.295, 8.763], [4.955, 0.518, 9.236], [1.232, 7.756, 10.628], [2.498, 0.951, 5.873], [7.126, 8.416, 7.97], [6.422, 2.822, 6.426], [9.533, 4.225, 5.664], [8.595, 4.685, 12.33], [5.33, 7.243, 9.708], [2.315, 2.613, 14.93], [4.351, 9.775, 10.037], [5.906, 7.376, 8.2], [1.802, 2.774, 20.485], [8.953, 2.803, 20.524], [7.061, 6.896, 20.905], [8.836, 7.037, 24.248], [5.307, 8.081, 20.548], [1.832, 8.291, 22.664], [3.648, 6.864, 20.794], [1.835, 0.316, 22.858], [3.585, 9.703, 23.147], [5.334, 8.291, 22.666], [3.725, 5.366, 19.144], [0.088, 5.887, 24.671], [3.585, 3.08, 24.619], [8.835, 5.564, 22.862], [0.085, 8.327, 24.62], [5.333, 3.041, 22.662], [7.081, 3.079, 24.618], [7.084, 8.33, 24.623], [3.586, 0.64, 24.672], [3.584, 9.398, 20.984], [3.657, 1.717, 20.312], [5.494, 4.165, 19.074], [3.585, 4.452, 23.147], [0.085, 9.702, 23.15], [0.062, 4.154, 21.03], [3.575, 4.186, 20.891], [0.086, 3.079, 24.616], [7.084, 0.64, 24.677], [1.835, 3.042, 22.662], [8.403, 5.092, 16.069], [8.826, 4.232, 19.037], [3.586, 5.889, 24.674], [0.102, 6.888, 20.531], [8.834, 8.291, 22.666], [5.337, 0.316, 22.858], [0.052, 0.068, 19.109], [3.699, 8.908, 17.229], [5.334, 5.566, 22.859], [1.633, 1.425, 18.49], [7.084, 9.702, 23.152], [2.086, 6.656, 18.862], [1.836, 7.036, 24.246], [5.374, 2.798, 20.526], [7.376, 8.993, 13.138], [7.194, 0.194, 19.478], [8.834, 0.315, 22.863], [5.378, 6.672, 18.961], [5.336, 1.787, 24.246], [7.134, 4.182, 21.044], [8.835, 1.788, 24.247], [5.334, 7.037, 24.248], [7.083, 5.89, 24.672], [7.16, 9.422, 21.077], [2.196, 2.887, 16.997], [8.592, 6.738, 18.891], [0.086, 0.64, 24.673], [1.836, 1.789, 24.245], [1.506, 4.035, 18.964], [1.818, 9.296, 19.08], [1.962, 7.959, 20.593], [7.083, 4.453, 23.147], [5.505, 9.56, 19.134], [0.086, 4.453, 23.146], [0.067, 6.563, 17.28], [7.086, 1.658, 20.865], [6.837, 8.284, 16.747], [8.827, 8.018, 20.587], [1.838, 5.567, 22.856], [7.067, 5.468, 19.472], [3.581, 8.33, 24.617], [8.834, 3.041, 22.664], [0.042, 5.514, 19.026], [4.679, 6.414, 16.25], [9.566, 7.578, 14.656], [1.657, 8.048, 17.234], [7.887, 2.396, 16.652], [0.447, 6.981, 13.868], [0.027, 9.439, 17.25], [4.878, 8.65, 14.718], [8.674, 9.296, 18.983], [0.138, 3.427, 16.734], [5.573, 3.404, 15.89], [6.436, 1.443, 12.412], [6.154, 0.634, 15.671], [2.126, 1.859, 10.336], [5.75, 10.364, 13.689], [0.193, 1.601, 20.68], [10.479, 9.436, 20.922], [5.092, 8.054, 16.34], [8.887, 1.317, 19.018], [3.574, 0.068, 18.912], [3.353, 4.349, 17.408], [9.03, 3.51, 15.976], [5.624, 1.947, 16.722], [3.328, 3.026, 12.304], [8.931, 7.985, 17.128], [0.349, 5.163, 13.551], [9.413, 3.059, 14.176]]}, "structure_after_r2SCAN": {"cell_angstrom": [10.5, 10.5, 30.0], "elements": "Si O O O O O O O O O Si Si O Si O O O O O Si O O Si Si Si O O Si O O O O O Si Si Si Si O O O Si O Si O O Si O Si O O O O O O O Si Si O O Si O Si Si O O Si O O O O O Si Hf Hf O Hf Hf O O O Hf O Hf O O O O O O O O O O O Hf Hf O O O O O O O O O O O Hf O O O Hf O Hf Hf O Hf O O Hf O Hf Hf O O Hf O O Hf O O Hf Hf O Hf O O O Hf O Hf O O Hf O O Lu O Mo O O O O O O O O Lu O O Mo O Lu O Mo Mo O Lu O O", "tags": "01001000000011111010000110011010001111010101011010101011001001100001111011121212221222222221112211222112122112121211121212221112211121211112122111111111111111111111111111", "positions_angstrom": [[1.001, 0.464, 6.321], [0.834, 9.1, 9.919], [0.733, 9.462, 5.694], [10.414, 1.648, 5.98], [2.905, 7.649, 10.676], [9.079, 9.995, 8.658], [3.467, 5.588, 7.533], [7.79, 6.24, 5.333], [2.524, 7.428, 5.708], [0.857, 7.606, 7.646], [3.625, 1.691, 6.785], [9.263, 5.832, 5.916], [4.347, 1.164, 16.814], [4.419, 8.227, 10.594], [6.34, 1.007, 18.451], [6.264, 3.963, 11.516], [7.232, 6.555, 11.566], [1.061, 4.887, 7.883], [10.332, 0.858, 10.437], [0.24, 6.236, 8.276], [2.949, 3.075, 7.272], [9.174, 3.035, 8.013], [0.988, 7.881, 6.044], [7.533, 5.015, 11.34], [3.352, 2.791, 10.664], [4.939, 6.402, 5.385], [7.831, 2.153, 5.955], [0.856, 1.652, 11.401], [0.5, 6.498, 9.864], [4.55, 7.909, 7.465], [4.871, 1.958, 10.199], [6.599, 3.22, 8.013], [0.977, 0.293, 7.927], [2.572, 4.368, 8.146], [6.42, 2.362, 11.216], [0.069, 10.329, 9.211], [9.895, 3.872, 13.117], [7.472, 8.96, 10.452], [10.41, 6.859, 5.323], [5.334, 8.359, 11.917], [3.802, 6.824, 6.5], [7.643, 2.276, 10.146], [9.294, 2.764, 6.389], [8.057, 4.786, 9.79], [5.089, 1.95, 6.117], [7.011, 8.143, 11.799], [3.148, 4.09, 9.68], [7.906, 3.385, 8.99], [1.556, 0.989, 12.687], [3.947, 0.714, 8.018], [4.005, 0.458, 13.435], [9.305, 6.053, 7.54], [0.071, 2.981, 11.943], [6.349, 5.993, 7.495], [2.127, 7.197, 14.674], [2.935, 1.615, 13.426], [7.565, 9.588, 8.989], [6.233, 4.165, 5.558], [0.753, 7.675, 12.154], [6.339, 5.727, 5.888], [6.504, 0.295, 8.763], [4.958, 0.503, 9.232], [1.279, 7.74, 10.612], [2.498, 0.951, 5.873], [7.126, 8.416, 7.97], [6.422, 2.822, 6.426], [9.533, 4.225, 5.664], [8.667, 4.629, 12.406], [5.34, 7.22, 9.696], [2.57, 2.288, 14.824], [4.369, 9.752, 10.024], [5.906, 7.376, 8.2], [2.408, 2.23, 20.278], [9.58, 2.256, 20.246], [7.719, 6.376, 20.621], [9.49, 6.538, 23.989], [5.997, 7.542, 20.308], [2.486, 7.792, 22.405], [4.342, 6.349, 20.512], [2.489, -0.182, 22.6], [4.239, 9.204, 22.889], [5.988, 7.792, 22.407], [4.442, 4.86, 18.879], [0.742, 5.388, 24.413], [4.238, 2.582, 24.36], [9.489, 5.066, 22.603], [0.739, 7.828, 24.362], [5.987, 2.542, 22.404], [7.735, 2.58, 24.359], [7.738, 7.831, 24.364], [4.24, 0.141, 24.413], [4.251, 8.889, 20.738], [4.229, 1.213, 20.15], [6.181, 3.577, 18.735], [4.239, 3.953, 22.889], [0.739, 9.203, 22.891], [0.647, 3.692, 20.746], [4.249, 3.694, 20.593], [0.739, 2.58, 24.358], [7.738, 0.141, 24.418], [2.489, 2.543, 22.404], [8.594, 4.989, 16.592], [9.457, 3.59, 18.587], [4.24, 5.391, 24.416], [0.801, 6.401, 20.361], [9.488, 7.793, 22.407], [5.991, -0.183, 22.599], [0.679, -0.505, 18.846], [4.291, 8.56, 17.012], [5.988, 5.067, 22.6], [2.214, 0.84, 18.256], [7.738, 9.203, 22.893], [2.703, 6.044, 18.667], [2.49, 6.538, 23.987], [5.99, 2.27, 20.261], [7.601, 8.868, 13.042], [7.8, -0.337, 19.218], [9.488, -0.184, 22.604], [6.077, 6.123, 18.689], [5.989, 1.288, 23.987], [7.804, 3.686, 20.741], [9.489, 1.289, 23.989], [5.988, 6.538, 23.989], [7.737, 5.392, 24.413], [7.808, 8.927, 20.825], [2.62, 2.433, 16.894], [9.371, 6.139, 18.776], [0.739, 0.141, 24.414], [2.49, 1.29, 23.987], [1.995, 3.383, 18.707], [2.468, 8.735, 18.862], [2.646, 7.422, 20.368], [7.737, 3.954, 22.888], [6.157, 8.957, 18.874], [0.74, 3.954, 22.888], [0.738, 6.008, 17.026], [7.734, 1.159, 20.588], [7.391, 7.72, 16.51], [9.493, 7.502, 20.37], [2.492, 5.068, 22.597], [7.737, 4.934, 19.16], [4.235, 7.832, 24.359], [9.488, 2.542, 22.405], [0.745, 5.018, 18.85], [5.002, 6.021, 16.114], [9.851, 7.374, 14.682], [2.296, 7.505, 17.022], [8.221, 2.063, 16.789], [0.7, 6.835, 13.792], [0.645, 8.842, 17.052], [5.379, 8.241, 14.555], [9.246, 8.718, 18.724], [0.571, 3.089, 16.601], [6.04, 3.051, 15.677], [6.48, 1.25, 12.281], [6.619, 0.323, 15.538], [2.066, 1.898, 10.285], [5.934, 10.151, 13.634], [0.803, 1.094, 20.466], [11.091, 8.947, 20.665], [5.628, 7.613, 16.164], [9.521, 0.746, 18.77], [4.232, -0.437, 18.734], [3.907, 3.817, 17.242], [9.301, 3.399, 16.431], [6.086, 1.634, 16.591], [3.424, 2.843, 12.263], [9.503, 7.364, 16.954], [0.538, 5.042, 13.48], [9.394, 3.206, 14.512]]}, "run_times": ["melt and quench of 2 cells with the learned potential PET-MAD, 64 runs (170 atoms): 2,502 to 6,261 s each on 4 vCPUs (AMD EPYC, Intel Xeon).", "r²SCAN relaxation, 128 runs (170 atoms): 121 to 1,230 s each on 16 vCPUs (AMD EPYC, Intel Xeon).", "HSE06 single point, 4 runs (170 atoms): 420 to 879 s each on 16 vCPUs (AMD EPYC)."]}